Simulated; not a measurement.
{"formula": "CdGaSbS", "space_group": "R3m", "property": "point defect", "of": {"defect": "interstitial H"}, "method": {"name": "HSE06 supercell at one k-point, with the atoms held where r²SCAN+rVV10 left them after a search in PBEsol, and corrected for its size", "program": "VASP 6.6.1, with our DFT code for the band gap and the permittivities, and pydefect 0.10.1 for the correction", "known_error": "Hydrogen's levels were 0.09 eV from measured ones on average in eight semiconductors."}, "notes": ["Charges from +1 to −1 were calculated, in a supercell of 48 atoms whose images lie 11.2 Å apart. There, at one mean-value k-point, away from Γ, VASP relaxed twelve defect structures with PBEsol, and then, with r²SCAN+rVV10, the best at each charge that the defect held. A relaxation stops, often at its first step in the second functional, once it is predicted to gain under 4 meV more in the first or 8 meV in the second, and that gain is counted. One that runs out of steps may have up to 50 meV left. The size correction (after Kumagai and Oba) uses a static permittivity of 11.7 to 12.4 by axis.", "Only its likeliest places were calculated, so a lower one may have been missed. Only the nearest neighbours are listed, so longer bonds may be left out.", "The remaining notes are on the crystal's structure and ground state.", "Without spin–orbit coupling, a narrow gap in r²SCAN+rVV10 of a compound of Sb, Te, Hg or Tl can be too wide as well as too narrow.", "With spin–orbit coupling a gap in r²SCAN+rVV10 is usually too narrow, so it needn't be nearer the real one than the gap without."], "values": {"host_band_gap_eV": 0.91, "stable_charges": [1, -1], "transition_levels": [{"charges": "+1/-1", "above_valence_band_eV": 0.76, "below_conduction_band_eV": 0.15}]}, "structure": {"cell": {"a": 4.239, "c": 20.65}, "sites": [["Cd", "3a", 0, 0, 0], ["Ga", "3a", 0, 0, 0.489], ["Sb", "3a", 0, 0, 0.8655], ["S", "3a", 0, 0, 0.3762]], "relaxed_in": "r²SCAN+rVV10", "starting_structure": "a calculated one, made by putting other elements into a structure from the Materials Project or the Crystallography Open Database and relaxing it with the learned potential PET-OMat"}, "ground_state": {"method": "r²SCAN+rVV10", "program": "our DFT code", "energy_above_hull_meV_per_atom": 14, "magnetic_order": "none"}, "repeats": [{"of": "the study of a defect in HSE06", "report": ["Our DFT code repeated one HSE06 run for each charge that counts, on the structure that was picked from VASP's runs, with its own PAW files. Counting from the valence-band top, it has (+1/−1) at 0.72 eV (0.76 eV). VASP's values are in brackets. The gap, the step from the supercell's k-point to the true valence-band top and the permittivity weren't repeated. Our DFT code's orbitals weren't examined, so VASP's runs decide which states count."], "run_times": {"this_calculation": ["Our DFT code, HSE06 single point, 4 runs (1 k-point): from 33 s (49 atoms, charged cell) to 3.2 min (49 atoms, spin-polarised) on 16 vCPUs, summing to 6.0 min.", "pydefect, finite-size charge corrections, 2 runs: 2 s each on 4 vCPUs (AMD EPYC).", "Our DFT code, r²SCAN+rVV10 single point with band energies (4 atoms, 196 k-points, bands at 26 k-points): 11 s on 4 vCPUs (Intel Xeon).", "Together these used 98 vCPU-minutes."]}}], "notes_on_the_results": {"notes": ["VASP then ran HSE06 on three of the defect's structures and on the perfect cell, with the atoms held. Those are the states that were stable in r²SCAN or might become so, and the hybrid hasn't tested any other charge. The valence-band top is the perfect cell's highest level, moved by r²SCAN's step from its k-point to the true top, and the gap of 0.9 eV is HSE06's by our DFT code. These values leave out spin–orbit coupling, which narrows the ground state's gap by 0.20 eV.", "As the Fermi level rises through the gap, the defect's charge goes from +1 to −1. (+1/−1) lies 0.76 eV above the valence-band top and 0.15 eV below the conduction-band bottom. It takes more than one electron at once (negative U), and there the charge 0 lies 0.14 eV higher by a hydrogen-like estimate.", "Counting from the valence-band top, the study from r²SCAN+rVV10's energies, in the same gap, has (+1/−1) at 0.57 eV.", "At a charge of +1, it has 1 Sb at 1.74 Å and 1 Cd at 2.02 Å. At a charge of −1, it has 1 Ga at 1.73 Å and 1 Cd at 1.97 Å."]}, "run_times": {"this_property": ["Our DFT code, r²SCAN single point, 2 runs (4 atoms): 6 s (108 k-points) and 8 s (392 k-points) on 4 vCPUs (AMD EPYC).", "Our DFT code, r²SCAN single point with band energies, 4 runs (4 atoms): from 5 s (196 k-points, bands at 4 k-points) to 13 s (242 k-points, bands at 150 k-points) on 4 vCPUs (AMD EPYC), summing to 32 s.", "Our DFT code, HSE06 single point with band energies (4 atoms, 196 k-points, bands at 1 k-point): 36 s on 16 vCPUs (AMD EPYC).", "Our DFT code, r²SCAN DFPT Γ-point phonons, permittivity and Born charges with their ground state (4 atoms, 392 k-points, further k-points of its own for the field's response): 1.7 min on 4 vCPUs (AMD EPYC).", "pydefect, finite-size charge corrections, 14 runs: 1 to 2 s each on 4 vCPUs (AMD EPYC), summing to 27 s.", "Its runs, timed or not, include those on the perfect crystal, and the semilocal search for the defect's structures."]}}